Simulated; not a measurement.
{"formula": "Y2ZnSe4", "space_group": "Fd-3m", "property": "point defect", "of": {"defect": "Se vacancy"}, "method": {"name": "DD-RSH-CAM supercell at one k-point, with the atoms held where r²SCAN+rVV10 left them after a search in PBEsol, and corrected for its size", "program": "VASP 6.6.1, with our DFT code for the band gap and the permittivities, and pydefect 0.10.1 for the correction", "known_error": "Seven anion vacancies' levels were 0.2 eV from measured ones on average."}, "notes": ["Charges from +2 to 0 were calculated, in a supercell of 56 atoms whose images lie 11.4 Å apart. There, at one mean-value k-point, away from Γ, VASP relaxed seven defect structures with PBEsol, and then, with r²SCAN+rVV10, the best at each charge that the defect held. A relaxation stops, often at its first step in the second functional, once it is predicted to gain under 4 meV more in the first or 8 meV in the second, and that gain is counted. One that runs out of steps may have up to 50 meV left. The size correction (after Kumagai and Oba) uses a static permittivity of 14.6.", "A shallow level's depth isn't the hybrid's own, since the model takes its mass and permittivity from the study in r²SCAN.", "The remaining notes are on the crystal's structure and ground state.", "A real form can lie above another if it is made at high pressure or temperature. DFT can also misrank two forms, as r²SCAN puts rutile above anatase, and hcp Co above bcc."], "caution": "Some of these results are doubtful; see the notes after them.", "values": {"host_band_gap_eV": 1.43, "stable_charges": [2, 1, 0], "further_charges_may_be_stable": true, "transition_levels": [{"charges": "+2/+1", "above_valence_band_eV": 1.37, "below_conduction_band_eV": 0.06, "kind": "shallow donor"}, {"charges": "+1/0", "above_valence_band_eV": 1.42, "below_conduction_band_eV": 0.01, "kind": "shallow donor"}]}, "structure": {"origin_choice": 2, "cell": {"a": 11.412}, "sites": [["Y", "16c", 0, 0, 0], ["Zn", "8b", 0.375, 0.375, 0.375], ["Se", "32e", 0.2492, 0.2492, 0.2492]], "relaxed_in": "r²SCAN+rVV10", "starting_structure": "a calculated one from the Materials Project"}, "ground_state": {"method": "r²SCAN+rVV10", "program": "our DFT code", "energy_above_hull_meV_per_atom": 47, "magnetic_order": "none"}, "notes_on_the_results": {"notes": ["VASP then ran DD-RSH-CAM on two of the defect's structures and on the perfect cell, with the atoms held. Those are the states that were stable in r²SCAN or might become so, and the hybrid hasn't tested any other charge. The valence-band top is the perfect cell's highest level, moved by r²SCAN's step from its k-point to the true top, and the gap of 1.4 eV is DD-RSH-CAM's by our DFT code. DD-RSH-CAM's share of exact exchange falls from 100% at short range to 15% at long range, which is the inverse of the crystal's electronic permittivity, and is half way between at 0.4 Å.", "As the Fermi level rises through the gap, the defect's charge goes from +2 to +1, then 0. (+2/+1) is shallow: no deeper state of its electron was found, and a hydrogen-like model with a calculated band mass of 0.22 free-electron masses binds it by roughly 0.055 eV. (+1/0) is shallow: no deeper state of its electron was found, and a hydrogen-like model with a calculated band mass of 0.22 free-electron masses binds it by roughly 0.014 eV. No negative state was found to be stable in the gap.", "Counting from the valence-band top, the study from r²SCAN+rVV10's energies, in HSE06's gap of 1.1 eV, has (+2/+1) shallow, about 0.055 eV from the conduction-band bottom by a hydrogen-like model; (+1/0) shallow, about 0.014 eV from the conduction-band bottom by a hydrogen-like model.", "At a charge of +2, its nearest Zn (at first 2.49 Å away) moves about 0.9 Å outwards, and its 3 nearest Y (at first 2.84 Å away) move about 0.35 Å outwards.", "In DD-RSH-CAM some of the charge is in a band at a charge of +1, so that state is left out.", "No run was made at a negative charge, since the search stops where PBEsol shows no level of the defect's own for more electrons, so such a state isn't ruled out.", "These further numbers aren't settled. A state at a charge of +1 isn't counted, since some of the charge is in a band. If it is counted, then by DD-RSH-CAM's own states, at +2 and +1, (+2/+1) lies 0.28 eV inside the conduction band. The energy of so spread an electron depends on the cell. At its one k-point, the perfect crystal's lowest empty level lies 0.75 eV above the conduction-band bottom, and the electron gains up to 0.23 eV by exchange with itself.", "The remaining notes are on the crystal's structure and ground state.", "Another structure of this formula, one built by analogy with a form of Y₂ZnS₄, in space group Pnma, lies 24 meV per atom below the crystal.", "At its size, the gap in r²SCAN+rVV10 is typically 20 to 40% too narrow, by our tests, and can be under half the real one."]}, "run_times": {"this_property": ["Our DFT code, r²SCAN DFPT permittivity and Born charges with their ground state (14 atoms, 5×5×5 k-mesh, 7×7×7 k-mesh for the density and further k-points of its own for the field's response): 88 s on 16 vCPUs (AMD EPYC).", "Our DFT code, RPA@r²SCAN dielectric matrix at one q-point with its ground state (14 atoms, 1 k-point, 1,550 empty bands, 150 eV screening cutoff): 30 s on 16 vCPUs (Intel Xeon).", "Our DFT code, DD-RSH-CAM single point (14 atoms, 4×4×4 k-mesh): 82 s on 16 vCPUs (Intel Xeon).", "Our DFT code, r²SCAN single point, 2 runs (14 atoms): 7 s (3×3×3 k-mesh) and 12 s (5×5×5 k-mesh) on 4 vCPUs (AMD EPYC).", "Our DFT code, r²SCAN single point with band energies, 2 runs (14 atoms, 4×4×4 k-mesh): 11 s (bands at 2 k-points) and 21 s (bands at 32 k-points) on 4 vCPUs (AMD EPYC).", "Our DFT code, HSE06 single point (14 atoms, 4×4×4 k-mesh): 40 s on 16 vCPUs (Intel Xeon).", "Our DFT code, r²SCAN single point with band energies (14 atoms, 4×4×4 k-mesh, bands at 4 k-points): 13 s on 4 vCPUs (Intel Xeon).", "Our DFT code, r²SCAN DFPT Γ-point phonons, permittivity and Born charges with their ground state (14 atoms, 5×5×5 k-mesh, 7×7×7 k-mesh for the density and further k-points of its own for the field's response): 74 s on 16 vCPUs (AMD EPYC).", "pydefect, finite-size charge corrections, 8 runs: 2 to 3 s each on 4 vCPUs, summing to 18 s.", "Its runs, timed or not, include those on the perfect crystal, and the semilocal search for the defect's structures."]}}